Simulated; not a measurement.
{"formula": "MgB2C2", "space_group": "Cmce", "property": "point defect", "of": {"defect": "Si on B's site", "site": ["B", "8e", 0.25, 0.0941, 0.25]}, "method": {"name": "DD-RSH-CAM supercell at one k-point, with the atoms held where r²SCAN left them after a search in PBEsol, and corrected for its size", "program": "VASP 6.6.1, with our DFT code for the band gap and the permittivities, and pydefect 0.10.1 for the correction", "known_error": "Seventeen donors' levels were 0.19 eV from measured ones on average, but the six deeper than 0.1 eV were 0.4 off and the worst 1.7."}, "notes": ["Charges from +1 to −1 were calculated, in a supercell of 120 atoms whose images lie 10.3 Å apart. There, at one mean-value k-point, away from Γ, VASP relaxed nine defect structures with PBEsol, and then, with r²SCAN, the best at each charge that the defect held. A relaxation stops, often at its first step in the second functional, once it is predicted to gain under 4 meV more in the first or 8 meV in the second, and that gain is counted. One that runs out of steps may have up to 50 meV left. The size correction (after Kumagai and Oba) uses a static permittivity of 9.4 to 14.5 by axis. Of three sites it is on the one that is lowest at a charge of +1, by 0.06 and 0.58 eV in PBEsol. Its other charges were started only there, and on another site its levels may differ.", "The remaining notes are on the crystal's structure and ground state.", "The gap in r²SCAN is typically 20 to 30% too narrow, by our tests."], "caution": "Some of these results are doubtful; see the notes after them.", "structure": {"cell": {"a": 10.881, "b": 9.429, "c": 7.413}, "sites": [["Mg", "8d", 0.1523, 0, 0], ["Mg", "8f", 0, 0.221, 0.4893], ["B", "8e", 0.25, 0.0941, 0.25], ["B", "8f", 0, 0.0883, 0.2242], ["B", "16g", 0.1278, 0.1592, 0.7448], ["C", "8e", 0.25, 0.4267, 0.25], ["C", "8f", 0, 0.0795, 0.7696], ["C", "16g", 0.1245, 0.1746, 0.2238]], "relaxed_in": "r²SCAN", "starting_structure": "a calculated one from the Materials Project"}, "values": {}, "ground_state": {"method": "r²SCAN", "program": "our DFT code", "energy_above_hull_meV_per_atom": 0, "magnetic_order": "none"}, "notes_on_the_results": {"notes": ["VASP then ran DD-RSH-CAM on three of the defect's structures and on the perfect cell, with the atoms held. Those are the states that were stable in r²SCAN or might become so, and the hybrid hasn't tested any other charge. The valence-band top is the perfect cell's highest level, moved by r²SCAN's step from its k-point to the true top, and the gap of 2.0 eV is DD-RSH-CAM's by our DFT code. DD-RSH-CAM's share of exact exchange falls from 100% at short range to 12% at long range, which is the inverse of the crystal's electronic permittivity, and is half way between at 0.4 Å.", "Its levels in DD-RSH-CAM aren't settled, since at a charge of −1 a carrier has a wide orbital, which in so small a cell gains up to 0.2 eV too much by exchange with itself.", "Counting from the valence-band top, the study from r²SCAN's energies, in HSE06's gap of 1.9 eV, has (+1/0) not settled.", "These further numbers aren't settled. A state at a charge of 0 isn't counted, since some of the charge is in a band. If it is counted, then by DD-RSH-CAM's own states, at +1, 0 and −1, (+1/0) lies 0.37 eV below the conduction-band bottom, and (0/−1) lies 0.02 eV below the conduction-band bottom. The energy of an electron in a wide orbital depends on the cell. At its one k-point, the perfect crystal's lowest empty level lies 0.07 eV above the conduction-band bottom, and the electron gains up to 0.21 eV by exchange with itself."]}, "run_times": {"this_property": ["Our DFT code, r²SCAN DFPT permittivity and Born charges with their ground state (40 atoms, 72 k-points, further k-points of its own for the field's response): 77 s on 16 vCPUs (AMD EPYC).", "Our DFT code, RPA@r²SCAN dielectric matrix at one q-point with its ground state (40 atoms, 2 k-points, 1,586 empty bands, 150 eV screening cutoff): 65 s on 16 vCPUs (AMD EPYC).", "Our DFT code, DD-RSH-CAM single point (40 atoms, 48 k-points): 2.9 min on 16 vCPUs (AMD EPYC).", "Our DFT code, DD-RSH-CAM's screened stand-in single point with band energies (40 atoms, 48 k-points, bands at 3 k-points): 2.8 min on 16 vCPUs (AMD EPYC).", "Our DFT code, r²SCAN single point (40 atoms, 32 k-points): 12 s on 4 vCPUs (AMD EPYC).", "Our DFT code, HSE06 single point with band energies (40 atoms, 48 k-points, bands at 3 k-points): 4.1 min on 16 vCPUs (AMD EPYC).", "Our DFT code, r²SCAN single point with band energies (40 atoms, 48 k-points, bands at 4 k-points): 7 s on 16 vCPUs (AMD EPYC).", "Our DFT code, r²SCAN DFPT Γ-point phonons, permittivity and Born charges with their ground state (40 atoms, 72 k-points, further k-points of its own for the field's response): 3.1 min on 16 vCPUs (AMD EPYC).", "pydefect, finite-size charge corrections, 14 runs: 2 to 5 s each on 4 vCPUs, summing to 43 s.", "Its runs, timed or not, include those on the perfect crystal, and the semilocal search for the defect's structures."]}}